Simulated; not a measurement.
{"property": "formation energy and charge levels of a defect in a 2D semiconductor or insulator", "host": "monolayer InSe (GaSe type)", "formula": "InSe", "defect": "N on a site of Se beside N on a site of Se in the same plane of atoms", "symbol": "N_Se–N_Se", "series": ["Atoms on a site of Se, beside another of the same in the same plane of atoms, in monolayer InSe, with what is put in changing", "Monolayers with N on the site of an anion beside N on the site of an anion in the same plane of atoms, with the host changing"], "method": "Plane-wave PAW DFT in our DFT code, on a free-standing monolayer that repeats only in its plane, with no symmetry and no vibrations. r²SCAN+rVV10 made 88 rough relaxations in a cell of 36 sites at one k-point, from different sites, remade bonds, random moves and net spins, and from the lowest neutral shapes among 120 relaxations in a learned potential. The search had no starts from the learned potential PET-MAD. In 3,051 other cases its starts gave a neutral form over 0.1 eV (4% of a typical gap) below the other first starts' in 1.0%, and such a form of another defect in 2.4%. That test covered only neutral states. r²SCAN+rVV10 relaxed the lowest few at each charge in the main cell of 144 sites at Γ, and HSE06, which has no dispersion here, relaxed the lowest few of those, and each charge's shape at the next. r²SCAN+rVV10 also tried HSE06's lowest. rev-vdW-DF2 relaxed only r²SCAN+rVV10's lowest, or failing that HSE06's. Each of these three functionals has its own lattice, which is held. Forces were brought under 0.025 eV/Å. The charges from −2 to +2 were tried. The screened hybrid is a single point on HSE06's structure. It is r²SCAN with a share of exact exchange that follows the sheet's calculated screening, from 14% at short range to 100% at long range. Spin–orbit coupling is only in the values that name it, which are single points with any moment along the normal. Each listed charge's lowest state in the main cell was tested by our DFT code's search for lower electronic states. A charged cell is corrected to a lone defect by our own form of the dielectric-slab correction (after Komsa and others, Phys. Rev. X 4, 031044), with r²SCAN+rVV10's static polarisabilities and the far atoms' potentials.", "lab_check_and_known_error": "This kind missed its lab check for levels, sites and ionisation energies, and passed it for the type of doping. The levels were measured by tunnelling in Mo and W dichalcogenides on substrates, while these sheets are free, and are themselves uncertain by 0.1 to 0.35 eV. With spin–orbit shifts added, HSE06's one-electron levels missed 21 measured depths by 0.30 eV on average (14% of the gap, against a mark of 10%), mostly by being shallower, and ordered 87% of clearly different pairs rightly. Its charge transition levels missed 12 by 0.29 eV (15%), the screened hybrid's by 0.27 (14%), and both ordered only 55% rightly. HSE06 had the measured type of doping in 24 of 26 cases, and the site, shape or spin in 10 of 14, some of them measured on thicker crystals, and two hosts' ionisation energies missed by 3% on average. Before doubtful measurements were set aside those were 25 of 29, 10 of 15 and, for three hosts, 6%. No formation energy was checked against a measurement. In r²SCAN+rVV10, and mostly in Mo and W dichalcogenides, a cell about twice as large moved formation energies and levels by 0.02 eV on average (under 1% of the mean energy or gap), though a shallow carrier's can move by 0.2. In that functional VASP repeated 49 formation energies to 0.02 eV on average (0.7% of their mean size), and 99 levels to under 0.01 eV (0.3% of the gap). In 59 cases from across this kind, a search with three times the starts found an HSE06 state that was over 0.1 eV lower (4% of a typical gap) at 10 of 195 charges, by up to 0.85 eV, though at none in a Mo or W dichalcogenide.", "definitions": "A defect counts as named while its guests stay near their sites and no other atom leaves its own by most of a bond. Other defects of the same atoms, such as swaps, weren't searched in full. Charge transition levels are thermodynamic, between the lowest shapes and spins found at each charge, and include the weakly screened energy of charging a sheet in vacuum. Of the band gaps, only the screened hybrid's and G₀W₀'s have that energy too, so a level just beyond another method's edge (a negative depth) can be inside a free sheet's gap. The screened hybrid's depths can be a few tenths of an eV too large, as its gap is mostly wider than G₀W₀'s and lacks spin–orbit coupling. A substrate or a dielectric would narrow the gap, and make donors and acceptors shallower. A carrier spreads over the cell if its mean weight on the outer half of the atoms is over 60% of that on all. A charge that is only such a carrier isn't counted, and a method that doesn't hold a charge has no value for its levels. A defect that is positive at mid-gap acts as a donor, and one that is negative as an acceptor, while a neutral one may still be a deep trap. There two charges are given where a level lies within 0.1 eV, and a neutral defect's spread carrier counts as given up. The screening length is 2π times the in-plane polarisability. One-electron levels are Kohn–Sham eigenvalues above that method's valence band, aligned by the far atoms with no charge correction. They're among the ten bands on either side of the last filled one, less those that spread over the cell. Without spin or spin–orbit coupling each holds two electrons. HSE06's solid reservoirs have r²SCAN+rVV10's cells, which are scaled to its own minimum unless they hold layers, chains or molecules. In a limit that is rich in one of the host's elements, the monolayer sets the other's, and no further compound is considered. A method in which the monolayer is unstable against its elements has no such limits. Heights count from the bent sheet, and nearest atoms are in Å from the defect's middle, with z along the normal. Moments are Hirshfeld's. A small v is a vacancy.", "notes": ["N_Se–N_Se(+2) fits the model of its charge poorly, so its correction is less sure.", "N_Se–N_Se(0) is counted, in r²SCAN+rVV10 and the runs that start from it, with another shape. There: One N lies 1.73 Å inwards and 0.62 Å sideways from a site of Se, with 4 In at 2.14, 2.26 and 2.30 (×2) Å. One N lies 0.65 Å inwards and 0.05 Å sideways from a site of Se, with 3 In at 2.03 and 2.13 (×2) Å. The two sites are 4.01 Å apart, in one plane of atoms. The sheet bends by 0.4 Å across the cell. The N and the other N are 3.70 Å apart.", "In the screened hybrid the charge +2 isn't listed as stable, since it's the lowest only at Fermi levels where the perfect sheet itself traps carriers, or within 0.05 eV of those.", "In HSE06 the charge +1 is stable over less than 0.15 eV, which is within the method's error.", "In HSE06 the charge -2 is stable over less than 0.15 eV, which is within the method's error."], "host_values": {"lattice_constants_Å": {"HSE06": [4.039], "r²SCAN+rVV10": [4.007], "rev-vdW-DF2": [4.049]}, "bonds_in_HSE06_Å": {"In–Se": [2.65], "In–In": [2.8]}, "band_gap_eV": {"HSE06": 2.27, "screened hybrid": 3.18, "r²SCAN+rVV10": 2.07, "rev-vdW-DF2": 1.46, "r²SCAN+rVV10 with spin–orbit coupling": 2.05, "G₀W₀ from r²SCAN, on HSE06's structure": 3.02}, "valence_band_from_the_vacuum_eV": {"HSE06": -6.43, "screened hybrid": -6.95, "r²SCAN+rVV10": -6.27, "rev-vdW-DF2": -6.16, "r²SCAN+rVV10 with spin–orbit coupling": -6.24}, "static_screening_length_in_r²SCAN+rVV10_Å": 40.1, "carriers_trapped_by_the_perfect_sheet": {"about": "In the same cells and methods, the sheet with no defect was searched for a pair of holes or of electrons that traps itself, from joined atoms and broken bonds, and in HSE06 for a single carrier, from a few distortions. A positive depth means that they are lower trapped than in the band, and a negative one that the state is metastable. No barrier to trapping was calculated, and none of this was checked against a measurement.", "states": [{"carriers": "a hole", "structure_in_HSE06": "No bond is made or broken. The largest moment is 0.09 μB, on Se.", "transition": "(+1/0)", "above_the_valence_band_eV": {"HSE06": -0.24, "screened hybrid": 0.2}}, {"carriers": "two holes", "structure_in_HSE06": "One In lies 1.09 Å outwards from a site of In, with 3 Se at 2.52 Å. One In lies 1.09 Å outwards from a site of In, with 3 Se at 2.52 Å. Those two sites are 2.80 Å apart, one above the other.", "transition": "(+2/0)", "above_the_valence_band_eV": {"HSE06": -0.41, "screened hybrid": -0.05, "r²SCAN+rVV10": -0.74}}]}, "formation_energy_eV_per_formula_unit": {"HSE06": -1.29, "r²SCAN+rVV10": -1.2, "rev-vdW-DF2": -0.89}}, "formation_energy_when_neutral_eV": {"caution": "Some of these results are doubtful; see the notes after them.", "from N₂ gas and solid Se (P3_121)": {"HSE06": 6.47, "r²SCAN+rVV10": 5.67, "rev-vdW-DF2": 5.31}, "on the two limits": "They are lower bounds, since a guest's own compounds with the host's elements may form first, which can raise them by several eV.", "In-rich, with N from N₂ gas": {"HSE06": 3.89, "r²SCAN+rVV10": 3.28, "rev-vdW-DF2": 3.54}, "Se-rich, with N from N₂ gas": {"HSE06": 6.47, "r²SCAN+rVV10": 5.67, "rev-vdW-DF2": 5.31}, "notes_on_the_results": {"caution": ["At the charge 0, r²SCAN+rVV10 has another shape or spin than HSE06, and rev-vdW-DF2 starts from that."]}}, "energy_to_part_it_into_its_two_neutral_defects_eV": {"HSE06": 0.11, "r²SCAN+rVV10": 0.06, "rev-vdW-DF2": 0.19}, "charge_with_the_Fermi_level_at_mid_gap": {"HSE06": "0", "screened hybrid": "0", "r²SCAN+rVV10": "0", "rev-vdW-DF2": "0"}, "charges_stable_within_the_gap": {"HSE06": [1, 0, -1, -2], "screened hybrid": [1, 0, -1, -2]}, "charge_transition_levels": [{"transition": "(+2/+1)", "from_the_vacuum_eV": {"HSE06": -6.68, "screened hybrid": -6.91, "r²SCAN+rVV10": -6.99, "rev-vdW-DF2": -6.94, "r²SCAN+rVV10 with spin–orbit coupling": -6.99}, "above_the_valence_band_eV": {"HSE06": -0.25, "screened hybrid": 0.04, "r²SCAN+rVV10": -0.72, "rev-vdW-DF2": -0.78, "r²SCAN+rVV10 with spin–orbit coupling": -0.75}, "below_the_conduction_band_eV": {"HSE06": 2.52, "screened hybrid": 3.14, "r²SCAN+rVV10": 2.79, "rev-vdW-DF2": 2.24, "r²SCAN+rVV10 with spin–orbit coupling": 2.8}, "notes_on_the_results": {"caution": ["In HSE06 and the screened hybrid the perfect sheet's own level for trapped holes is deeper than this one or within 0.2 eV of it, so in this step the defect holds them little better, if at all."]}}, {"transition": "(+1/0)", "caution": "Some of these results are doubtful; see the notes after them.", "from_the_vacuum_eV": {"HSE06": -6.36, "screened hybrid": -6.37, "r²SCAN+rVV10": -6.28, "rev-vdW-DF2": -6.23, "r²SCAN+rVV10 with spin–orbit coupling": -6.27}, "above_the_valence_band_eV": {"HSE06": 0.07, "screened hybrid": 0.57, "r²SCAN+rVV10": -0.01, "rev-vdW-DF2": -0.07, "r²SCAN+rVV10 with spin–orbit coupling": -0.03}, "below_the_conduction_band_eV": {"HSE06": 2.19, "screened hybrid": 2.61, "r²SCAN+rVV10": 2.08, "rev-vdW-DF2": 1.54, "r²SCAN+rVV10 with spin–orbit coupling": 2.08}, "notes_on_the_results": {"caution": ["At the charge 0, r²SCAN+rVV10 has another shape or spin than HSE06, and rev-vdW-DF2 starts from that."]}}, {"transition": "(0/-1)", "caution": "Some of these results are doubtful; see the notes after them.", "from_the_vacuum_eV": {"HSE06": -4.91, "screened hybrid": -5.14, "r²SCAN+rVV10": -5.03, "rev-vdW-DF2": -5.04, "r²SCAN+rVV10 with spin–orbit coupling": -5.04}, "above_the_valence_band_eV": {"HSE06": 1.52, "screened hybrid": 1.81, "r²SCAN+rVV10": 1.24, "rev-vdW-DF2": 1.11, "r²SCAN+rVV10 with spin–orbit coupling": 1.2}, "below_the_conduction_band_eV": {"HSE06": 0.74, "screened hybrid": 1.37, "r²SCAN+rVV10": 0.84, "rev-vdW-DF2": 0.35, "r²SCAN+rVV10 with spin–orbit coupling": 0.84}, "notes_on_the_results": {"caution": ["At the charge 0, r²SCAN+rVV10 has another shape or spin than HSE06, and rev-vdW-DF2 starts from that."]}}, {"transition": "(-1/-2)", "from_the_vacuum_eV": {"HSE06": -4.21, "screened hybrid": -4.23, "r²SCAN+rVV10": -4.17, "rev-vdW-DF2": -4.26, "r²SCAN+rVV10 with spin–orbit coupling": -4.17}, "above_the_valence_band_eV": {"HSE06": 2.22, "screened hybrid": 2.71, "r²SCAN+rVV10": 2.1, "rev-vdW-DF2": 1.9, "r²SCAN+rVV10 with spin–orbit coupling": 2.07}, "below_the_conduction_band_eV": {"HSE06": 0.05, "screened hybrid": 0.46, "r²SCAN+rVV10": -0.03, "rev-vdW-DF2": -0.44, "r²SCAN+rVV10 with spin–orbit coupling": -0.03}}], "agreement_of_the_methods": "HSE06, r²SCAN+rVV10 and rev-vdW-DF2 agree on the sign of the formation energy from the elements, and span 1.16 eV, or 18% of the largest. HSE06, screened hybrid, r²SCAN+rVV10 and rev-vdW-DF2 agree on its charge at mid-gap. From the vacuum, the 4 functionals' (+2/+1) levels span 0.31 eV, or 14% of HSE06's gap. From the vacuum, the 4 functionals' (+1/0) levels span 0.14 eV, or 6% of HSE06's gap. From the vacuum, the 4 functionals' (0/-1) levels span 0.23 eV, or 10% of HSE06's gap. From the vacuum, the 4 functionals' (-1/-2) levels span 0.09 eV, or 4% of HSE06's gap.", "states": [{"charge": 2, "method": "HSE06", "net_spin_μB": 0, "structure": "One N lies 1.73 Å inwards and 0.65 Å sideways from a site of Se, with 4 In at 2.12, 2.21, 2.33 and 2.38 Å. One N lies 0.78 Å inwards from a site of Se, with 3 In at 2.03, 2.06 and 2.16 Å. The two sites are 4.03 Å apart, in one plane of atoms. Of the host's atoms, these have drawn apart: In–In from 2.80 to 3.27 Å and In–In from 2.80 to 4.61 Å. The sheet bends by 0.4 Å across the cell. The N and the other N are 3.66 Å apart.", "Bader_charges_e": ["N -1.46", "N -1.47"], "one_electron_levels_in_the_gap_eV": {"HSE06": ["1.71: empty, 50% on In, 37% on Se, 13% on N", "2.02: empty, 54% on Se, 44% on In", "2.13: empty, 56% on In, 35% on Se, 9% on N"], "r²SCAN+rVV10 with spin–orbit coupling": ["1.29 (×2): empty", "1.52 (×2): empty", "1.80 (×2): empty"]}, "charge_correction_eV": 2.73, "nearest_atoms": ["N 0.32 -0.92 0.73", "N -1.18 2.22 1.86", "In -2.88 3.21 2.32", "In -1.11 0.16 1.86", "In 0.62 3.30 1.32", "In -0.55 -0.56 -1.27", "In 2.51 -0.11 0.75", "In 0.65 -3.28 0.82", "Se 4.52 -1.22 2.22", "Se 2.65 -4.50 2.23", "Se 2.63 1.97 2.38", "Se -0.99 -4.59 2.45", "In 3.02 -0.13 -1.99", "In 0.93 -3.73 -1.94", "Se 0.82 5.59 2.64", "Se -3.08 -1.28 2.76", "Se 0.97 -1.36 -3.20", "Se -5.19 2.20 2.86", "Se -3.12 5.73 2.67"], "next_states_found": [{"higher_by_eV": {"HSE06": 0.01}, "net_spin_μB": 0, "structure": "One Se lies 1.81 Å inwards and 0.59 Å sideways from a site of Se, with 4 In at 2.54, 2.71, 2.97 and 3.13 Å. One In lies 0.92 Å outwards and 0.82 Å sideways from a site of In, with 2 N at 2.00 and 2.03 Å, 1 Se at 2.78 Å and 1 In at 3.35 Å. From it, that site's other neighbours are 1 In at 3.82 Å. One Se lies 1.26 Å inwards and 0.61 Å sideways from a site of Se, with 4 In at 2.69, 2.79 (×2) and 2.84 Å. One N lies 0.26 Å inwards and 0.36 Å sideways from a site of Se, with 3 In at 2.03, 2.05 and 2.13 Å. One N lies 0.53 Å inwards and 0.19 Å sideways from a site of Se, with 3 In at 2.00 and 2.12 (×2) Å. Around a taken site of Se, In–In has closed from 4.04 to 3.52 Å. Of the host's atoms, these have drawn apart: In–In from 2.80 to 4.38 Å. The sheet bends by 0.5 Å across the cell. The N and the other N are 3.85 Å apart."}]}, {"charge": 1, "method": "HSE06", "net_spin_μB": 1, "structure": "One N lies 1.73 Å inwards and 0.64 Å sideways from a site of Se, with 4 In at 2.12, 2.24, 2.32 and 2.34 Å. One N lies 0.75 Å inwards from a site of Se, with 3 In at 2.06, 2.08 and 2.15 Å. The two sites are 4.04 Å apart, in one plane of atoms. The sheet bends by 0.4 Å across the cell. The N and the other N are 3.69 Å apart.", "largest_moments_μB": ["N 0.23", "In 0.19", "In 0.12", "Se 0.10", "Se 0.08", "Se 0.08", "Se 0.07"], "Bader_charges_e": ["N -1.47", "N -1.40"], "one_electron_levels_in_the_gap_eV": {"HSE06": ["1.89: up, empty, 50% on In, 38% on Se, 11% on N", "0.78: down, empty, 41% on In, 41% on Se, 18% on N", "1.91: down, empty, 50% on In, 38% on Se, 11% on N"], "r²SCAN+rVV10 with spin–orbit coupling": ["0.30: empty", "1.54 (×2): empty"]}, "charge_correction_eV": 0.69, "nearest_atoms": ["N 0.32 -0.93 0.74", "N -1.15 2.23 1.94", "In -1.12 0.17 1.86", "In -2.97 3.22 1.70", "In 0.62 3.29 1.34", "In -0.56 -0.48 -1.27", "In 2.49 -0.11 0.76", "In 0.62 -3.25 0.82", "Se 2.62 -4.50 2.23", "Se 4.50 -1.22 2.22", "Se 2.63 1.96 2.40", "Se -1.01 -4.59 2.45", "In -3.06 3.23 -1.31", "In 0.90 -3.71 -1.92", "In 2.99 -0.12 -1.98", "Se 0.80 5.60 2.65", "Se -3.10 -1.26 2.73", "Se -5.16 2.22 2.77", "Se -3.15 5.67 2.62", "Se 0.95 -1.36 -3.19"], "next_states_found": [{"higher_by_eV": {"HSE06": 0.03}, "net_spin_μB": 1, "structure": "One In lies 1.21 Å outwards and 0.06 Å sideways from a site of In, with 3 Se at 2.51 and 2.53 (×2) Å. From it, that site's other neighbours are 1 In at 4.62 Å. One N lies 0.82 Å inwards and 0.15 Å sideways from a site of Se, with 3 In at 2.02 and 2.13 (×2) Å. One N lies 0.80 Å inwards and 0.12 Å sideways from a site of Se, with 3 In at 2.13 and 2.17 (×2) Å. Around a taken site of Se, In–In has closed from 4.04 to 3.54 Å. The N and the other N are 3.77 Å apart."}, {"higher_by_eV": {"HSE06": 0.05}, "net_spin_μB": 1, "structure": "One In lies 1.17 Å outwards and 0.06 Å sideways from a site of In, with 3 Se at 2.50 and 2.53 (×2) Å. From it, that site's other neighbours are 1 In at 4.78 Å. One N lies 0.81 Å inwards and 0.13 Å sideways from a site of Se, with 3 In at 2.17 (×2) and 2.19 Å. One N lies 0.78 Å inwards and 0.14 Å sideways from a site of Se, with 3 In at 2.00, 2.12 and 2.14 Å. Around a taken site of Se, In–In has closed from 4.04 to 3.55 Å. The N and the other N are 3.77 Å apart."}]}, {"charge": 0, "method": "HSE06", "net_spin_μB": 0, "structure": "One In lies 1.18 Å outwards and 0.06 Å sideways from a site of In, with 3 Se at 2.51 (×2) and 2.54 Å. From it, that site's other neighbours are 1 In at 4.63 Å. One N lies 0.76 Å inwards and 0.14 Å sideways from a site of Se, with 3 In at 2.04 and 2.10 (×2) Å. One N lies 0.76 Å inwards and 0.14 Å sideways from a site of Se, with 3 In at 2.04 and 2.10 (×2) Å. Around a taken site of Se, In–In has closed from 4.04 to 3.51 Å (×2). Around a taken site of Se, In–In has closed from 4.04 to 3.51 Å (×2). The N and the other N are 3.75 Å apart.", "Bader_charges_e": ["In +1.08", "N -1.48", "N -1.48"], "one_electron_levels_in_the_gap_eV": {"HSE06": ["0.07: filled, 56% on Se, 34% on In, 10% on N", "0.22: filled, 42% on Se, 29% on In, 29% on N"], "r²SCAN+rVV10 with spin–orbit coupling": ["0.28 (×2): filled", "1.65 (×2): empty"]}, "nearest_atoms": ["In -0.64 -0.37 -2.61", "N 1.26 -1.44 1.85", "N -0.62 1.81 1.85", "In -0.35 -0.20 2.01", "In 1.24 -3.49 1.38", "In -2.40 2.82 1.38", "In 3.08 -0.51 1.32", "In 1.10 2.92 1.32", "Se 1.49 -1.66 -2.92", "Se -0.69 2.12 -2.92", "Se -2.84 -1.64 -2.76", "Se -2.63 5.26 2.56", "Se 3.24 -4.91 2.56", "Se 3.19 1.84 2.55", "Se 1.27 5.29 2.56", "Se 5.22 -1.54 2.56", "Se -4.60 1.92 2.62", "Se -0.64 -4.95 2.62", "Se -2.61 -1.50 2.58", "In 1.31 -3.93 -1.40", "In -2.75 3.10 -1.40", "In -2.68 -3.97 -1.41", "In -4.78 -0.33 -1.41"], "next_states_found": [{"higher_by_eV": {"HSE06": 0.05}, "net_spin_μB": 0, "structure": "One N lies 1.72 Å inwards and 0.65 Å sideways from a site of Se, with 4 In at 2.14, 2.26 and 2.31 (×2) Å. One N lies 0.64 Å inwards from a site of Se, with 3 In at 2.03 and 2.12 (×2) Å. Around a taken site of Se, In–In has closed from 4.04 to 3.53 Å and In–In has closed from 4.04 to 3.55 Å. The two sites are 4.04 Å apart, in one plane of atoms. Of the host's atoms, these have drawn apart: In–In from 2.80 to 3.26 Å. The sheet bends by 0.4 Å across the cell. The N and the other N are 3.70 Å apart."}, {"higher_by_eV": {"HSE06": 0.18}, "net_spin_μB": 2, "structure": "One N lies 0.80 Å inwards and 0.12 Å sideways from a site of Se, with 3 In at 2.17 (×2) and 2.19 Å. One N lies 0.81 Å inwards and 0.12 Å sideways from a site of Se, with 3 In at 2.17 Å. The two sites are 4.04 Å apart, in one plane of atoms. The N and the other N are 3.81 Å apart."}]}, {"charge": -1, "method": "HSE06", "net_spin_μB": 1, "structure": "One N lies 0.60 Å inwards and 0.13 Å sideways from a site of Se, with 3 In at 2.10 Å. One N lies 0.78 Å inwards and 0.14 Å sideways from a site of Se, with 3 In at 2.16 (×2) and 2.19 Å. Around a taken site of Se, In–In has closed from 4.04 to 3.44 Å and In–In has closed from 4.04 to 3.47 Å. The two sites are 4.04 Å apart, in one plane of atoms. The N and the other N are 3.77 Å apart.", "largest_moments_μB": ["N 0.68", "In 0.06"], "Bader_charges_e": ["N -1.45", "N -1.19"], "one_electron_levels_in_the_gap_eV": {"HSE06": ["0.15 (×2): up, filled, 58% on Se, 38% on In", "0.66: up, filled, 36% on N, 34% on Se, 30% on In", "0.10: down, filled, 59% on Se, 38% on In", "0.18: down, filled, 56% on Se, 39% on In, 5% on N", "0.69: down, filled, 39% on N, 31% on Se, 30% on In", "1.68: down, empty, 54% on N, 26% on In, 20% on Se"], "r²SCAN+rVV10 with spin–orbit coupling": ["0.07 (×2): filled", "0.14: filled", "0.19: filled", "0.32: filled", "0.50: filled", "0.72: filled", "1.12: empty"]}, "charge_correction_eV": 0.67, "nearest_atoms": ["N 0.94 -1.63 1.97", "N -0.94 1.63 1.77", "In 2.72 -0.71 1.34", "In 0.94 -3.65 1.38", "In -0.74 -0.51 1.38", "In 0.82 2.76 1.25", "In -2.77 2.69 1.29", "Se -2.96 5.08 2.54", "Se 2.85 1.67 2.56", "Se 2.92 -5.10 2.58", "Se -2.89 -1.66 2.56", "Se -4.91 1.73 2.58", "Se 0.94 5.11 2.54", "Se -0.97 -5.12 2.62", "Se 4.90 -1.73 2.59", "In -0.98 -0.53 -1.50", "In 0.99 2.89 -1.56", "In -2.98 2.88 -1.52"], "next_states_found": [{"higher_by_eV": {"HSE06": 0.69}, "net_spin_μB": 1, "structure": "One In lies 2.06 Å outwards and 0.06 Å sideways from a site of In, with 3 Se at 2.65 (×2) and 2.68 Å. From it, that site's other neighbours are 1 In at 5.52 Å. One N lies 0.68 Å inwards and 0.14 Å sideways from a site of Se, with 3 In at 2.04 and 2.10 (×2) Å. One N lies 0.68 Å inwards and 0.14 Å sideways from a site of Se, with 3 In at 2.04 and 2.10 (×2) Å. Around a taken site of Se, In–In has closed from 4.04 to 3.49 Å and In–In has closed from 4.04 to 3.50 Å. Around a taken site of Se, In–In has closed from 4.04 to 3.49 Å and In–In has closed from 4.04 to 3.50 Å. The N and the other N are 3.76 Å apart."}]}, {"charge": -2, "method": "HSE06", "net_spin_μB": 0, "structure": "One N lies 0.58 Å inwards and 0.15 Å sideways from a site of Se, with 3 In at 2.09 (×2) and 2.13 Å. One N lies 0.58 Å inwards and 0.15 Å sideways from a site of Se, with 3 In at 2.09 (×2) and 2.13 Å. Around a taken site of Se, In–In has closed from 4.04 to 3.41 Å and In–In has closed from 4.04 to 3.46 Å. Around a taken site of Se, In–In has closed from 4.04 to 3.41 Å and In–In has closed from 4.04 to 3.46 Å. The two sites are 4.04 Å apart, in one plane of atoms. The N and the other N are 3.75 Å apart.", "Bader_charges_e": ["N -1.45", "N -1.45"], "one_electron_levels_in_the_gap_eV": {"HSE06": ["0.05: filled, 64% on Se, 35% on In", "0.13: filled, 56% on Se, 40% on In", "0.17: filled, 56% on Se, 41% on In", "0.30: filled, 53% on Se, 41% on In, 6% on N", "0.70: filled, 38% on N, 31% on In, 31% on Se", "0.99: filled, 38% on N, 32% on Se, 30% on In"], "r²SCAN+rVV10 with spin–orbit coupling": ["0.06 (×2): filled", "0.14 (×2): filled", "0.17 (×2): filled", "0.29 (×2): filled", "0.79 (×2): filled", "1.06 (×2): filled"]}, "charge_correction_eV": 2.72, "nearest_atoms": ["N 0.94 -1.62 2.02", "N -0.94 1.62 2.02", "In 0.91 -3.61 1.37", "In -2.67 2.59 1.37", "In 2.70 -0.71 1.36", "In 0.74 2.70 1.37", "In -0.74 -0.43 1.46", "Se 2.91 -5.11 2.57", "Se 2.88 1.66 2.60", "Se -2.97 5.07 2.57", "Se -4.92 1.71 2.60", "Se -0.98 -5.12 2.60", "Se -2.92 -1.69 2.59", "Se 4.91 -1.74 2.59", "Se 0.95 5.12 2.59", "In -1.00 -0.58 -1.41"]}], "lowest_neutral_shapes_of_the_search": [{"method": "r²SCAN+rVV10, roughly, in the small cell", "above_the_lowest_eV": 0.0, "net_spin_μB": 0, "structure": "One N lies 1.65 Å inwards and 0.64 Å sideways from a site of Se, with 4 In at 2.17, 2.26, 2.31 and 2.36 Å. One N lies 0.55 Å inwards and 0.15 Å sideways from a site of Se, with 3 In at 2.05, 2.14 and 2.16 Å. The two sites are 4.01 Å apart, in one plane of atoms. The sheet bends by 0.2 Å across the cell. The N and the other N are 3.78 Å apart."}, {"method": "r²SCAN+rVV10, roughly, in the small cell", "above_the_lowest_eV": 0.12, "net_spin_μB": 0, "structure": "One N lies 0.59 Å inwards and 0.11 Å sideways from a site of Se, with 3 In at 2.06 and 2.13 (×2) Å. One N lies 0.59 Å inwards and 0.11 Å sideways from a site of Se, with 3 In at 2.06 and 2.13 (×2) Å. Around a taken site of Se, In–In has closed from 4.01 to 3.51 Å and In–In has closed from 4.01 to 3.52 Å. Around a taken site of Se, In–In has closed from 4.01 to 3.51 Å. The two sites are 4.01 Å apart, in one plane of atoms. Of the host's atoms, these have drawn apart: In–In from 2.78 to 4.45 Å. The N and the other N are 3.81 Å apart."}, {"method": "r²SCAN+rVV10, roughly, in the small cell", "above_the_lowest_eV": 0.17, "net_spin_μB": 0, "structure": "One In lies 0.74 Å outwards and 0.87 Å sideways from a site of In, with 2 N at 2.04 Å, 1 Se at 2.70 Å and 2 In at 3.38 Å. From it, that site's other neighbours are 1 In at 3.81 Å. One Se lies 1.18 Å from the sheet's middle plane, in a hollow, with 4 In at 2.70, 2.81 and 2.86 (×2) Å. One N lies 0.54 Å inwards and 0.27 Å sideways from a site of Se, with 3 In at 2.04, 2.13 and 2.15 Å. One N lies 0.60 Å inwards and 0.27 Å sideways from a site of Se, with 3 In at 2.04 and 2.13 (×2) Å. A site of Se is empty, and around it In–In is 4.36 Å, against 4.01 Å in the perfect sheet. The N and the other N are 3.93 Å apart."}, {"method": "r²SCAN+rVV10, roughly, in the small cell", "above_the_lowest_eV": 1.85, "net_spin_μB": 0, "structure": "One N lies 0.53 Å inwards and 0.10 Å sideways from a site of Se, with 3 In at 2.06 and 2.15 (×2) Å. One N lies 2.30 Å from the sheet's middle plane, bridging two atoms, with 1 Se at 1.89 Å and 2 In at 2.10 and 2.20 Å. Around a taken site of Se, In–In has closed from 4.01 to 3.27 Å. A site of Se is empty, and around it In–In is 3.75, 4.16 and 4.65 Å, against 4.01 Å in the perfect sheet. The two sites are 4.01 Å apart, in one plane of atoms. The N and the other N are 5.19 Å apart."}], "run_times": ["r²SCAN+rVV10 single point in our DFT code (36 atoms): 12 s on 4 vCPUs (AMD EPYC).", "r²SCAN+rVV10 rough relaxations of the search, up to eight in turn, in our DFT code, 16 runs (36 atoms): 44 to 918 s each on 4 vCPUs (AMD EPYC 9755).", "relaxations with a learned potential, and not DFT (36 atoms): 9 s on one shared H100.", "r²SCAN+rVV10 single point in our DFT code, 6 runs (144 atoms): 93 to 399 s each on 16 vCPUs (AMD EPYC, AMD EPYC 9755).", "r²SCAN+rVV10 relaxation in our DFT code, 6 runs (144 atoms): 341 to 442 s each on 16 vCPUs (AMD EPYC 9755, Intel Xeon 6975P-C).", "r²SCAN+rVV10 relaxation in our DFT code, in which at least one calculation stopped for want of memory, 4 runs (144 atoms): 342 to 581 s each on 16 vCPUs (AMD EPYC 9755).", "r²SCAN+rVV10 relaxation in our DFT code, 4 runs (144 atoms): 23 to 30 s each on one H100.", "HSE06 single point in our DFT code (144 atoms): 19 s on one H100.", "HSE06 relaxation in our DFT code, 18 runs (144 atoms): 21 to 122 s each on one H100.", "HSE06 search for a lower electronic state in our DFT code, 8 runs (144 atoms): 78 to 88 s each on one H100.", "r²SCAN+rVV10 search for a lower electronic state in our DFT code, in which at least one calculation stopped for want of memory, 4 runs (144 atoms): 390 to 504 s each on 16 vCPUs (AMD EPYC 9755).", "r²SCAN+rVV10 search for a lower electronic state in our DFT code, 4 runs (144 atoms): 17 to 22 s each on one H100.", "screened hybrid single point in our DFT code (144 atoms): 60 s on one H200.", "screened hybrid single point with a search for a lower electronic state in our DFT code, 5 runs (144 atoms): 96 to 279 s each on one H100.", "rev-vdW-DF2 single point in our DFT code (144 atoms): 96 s on 16 vCPUs (AMD EPYC).", "rev-vdW-DF2 relaxation with a search for a lower electronic state in our DFT code, 4 runs (144 atoms): 373 to 1,062 s each on 16 vCPUs (AMD EPYC 9755).", "r²SCAN+rVV10 spin–orbit single point in our DFT code (144 atoms): 19 s on one H200.", "r²SCAN+rVV10 spin–orbit single point with a search for a lower electronic state in our DFT code, 5 runs (144 atoms): 21 to 71 s each on one H100.", "r²SCAN+rVV10 search for a lower electronic state in our DFT code, 2 runs (144 atoms): 953 to 1,674 s each on 16 vCPUs (AMD EPYC 9755, AMD EPYC 9845).", "rev-vdW-DF2 relaxation with a search for a lower electronic state in our DFT code, in which at least one calculation stopped for want of memory (144 atoms): 1,227 s on 16 vCPUs (AMD EPYC 9755).", "rev-vdW-DF2 relaxation with a search for a lower electronic state in our DFT code (144 atoms): 29 s on one H100.", "r²SCAN+rVV10 single point in our DFT code, in which at least one calculation stopped for want of memory (144 atoms): 272 s on 16 vCPUs (AMD EPYC 9755).", "r²SCAN+rVV10 single point in our DFT code (144 atoms): 20 s on one H100."]}